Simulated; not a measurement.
{"formula": "KCoTiS3", "space_group": "P2_1/m", "property": "effective masses", "method": {"name": "r²SCAN without spin–orbit coupling or phonons, as the bare bands' conductivity masses, averaged over each edge's carriers at 300 K", "program": "The DFT code and BoltzTraP2 26.3.1", "known_error": "We have no test on magnets or on bands as narrow as its holes', whose masses depend strongly on the functional, and whose real carriers often hop as small polarons."}, "notes": ["A carrier's mass is the harmonic mean over directions.", "The distance to the next band is the least at one k-point, among the states within 0.1 eV of the edge.", "The moments are held in their order, which a real crystal may have lost at 300 K. Another order, even of nearly the same energy, can halve or double a heavy mass.", "Values are capped at 50 mₑ. A heavier mass is only rough, and the interpolation's noise can make it far too light.", "Coordinates of k are in the reciprocal axes of the conventional cell.", "The remaining notes are on the crystal's structure and ground state.", "r²SCAN's large moments can open a gap in a chalcogenide or pnictide of Fe, Co or Ni that is really a metal, as FeSe is, though a real gap may also be over twice as wide.", "r²SCAN can choose the wrong magnetic order, or give one to a crystal that really has none."], "caution": "Some of these results are doubtful; see the notes after them.", "values": {"electron_mass_mₑ": 1.1, "electron_masses_by_direction_mₑ": {"along b": 0.54, "at 14° from [101]": 1.6, "at 8° from [10−1]": 6.8}, "electron_density_of_states_mass_mₑ": 1.5, "effective_density_of_conduction_states_at_300_K_per_cm3": 4.8e+19, "conduction_bottom_at": "zone-boundary point k = (0, 0, 0.5)", "distance_to_the_next_conduction_band_of_its_spin_eV": 0.08, "hole_mass_mₑ": 4.0, "hole_masses_by_direction_mₑ": {"along b": 2.0, "along [101]": 4.2, "at 7° from [10−1]": "over 50"}, "hole_density_of_states_mass_mₑ": 8.2, "effective_density_of_valence_states_at_300_K_per_cm3": 5.9e+20, "valence_top_at": "near k = (0.06, 0.08, −0.07)", "distance_to_the_next_valence_band_of_its_spin_eV": 0.2}, "structure": {"cell": {"a": 8.294, "b": 3.568, "c": 9.106, "beta": 113.16}, "sites": [["K", "2e", 0.2325, 0.25, 0.2504], ["Co", "2e", 0.0788, 0.25, 0.61], ["Ti", "2e", 0.6876, 0.25, 0.16], ["S", "2e", 0.1213, 0.25, 0.867], ["S", "2e", 0.528, 0.25, 0.8606], ["S", "2e", 0.7802, 0.25, 0.4473]], "relaxed_in": "r²SCAN", "starting_structure": "a calculated one from the Alexandria database"}, "ground_state": {"method": "r²SCAN", "program": "dft", "energy_above_hull_meV_per_atom": 0, "magnetic_order": "antiferromagnetic"}, "notes_on_the_results": {"notes": ["Holes, whose edge lies at a point near k = (0.06, 0.08, −0.07): 2.04 mₑ along b, 4.15 along [101] and 93 at 7° from [10−1], with a harmonic mean of 4.05. Their density-of-states mass, with all bands and valleys, is 8.17 mₑ. At the edge's own wavevector, the next band of its spin lies 0.69 eV lower. Among the states within 0.1 eV of the edge, that vertical distance falls to about 0.20 eV.", "HSE06 puts the valence top at Γ, so the holes' masses may differ from these.", "The gap of these bands, 0.37 eV, is well under HSE06's, 0.88, but HSE06 can overstate the gaps of such compounds, so either may be the nearer.", "The real crystal may be a metal, without these band edges.", "The remaining notes are on the crystal's structure and ground state.", "Against the structure on which the magnetic orders were first compared, the lowest one's relaxation shifts atoms by up to 0.09 Å."]}, "run_times": {"this_property": ["r²SCAN single point with band energies, 6 runs (12 atoms, 168 k-points, spin-polarised): from 27 s (bands at 1 k-point) to 1.7 min (bands at 320 k-points) on 16 vCPUs (Intel Xeon), summing to 6.2 min.", "BoltzTraP2, band interpolation and Boltzmann transport (12 atoms, 10 bands, 562 irreducible k-points): 7 s on 4 vCPUs (Intel Xeon).", "Together these used 99 vCPU-minutes."]}}